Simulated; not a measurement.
{"formula": "PdS", "space_group": "P4_2/m", "property": "Seebeck coefficient against doping and temperature", "of": {"carriers": "holes"}, "method": {"name": "Boltzmann equation at a constant relaxation time, on r²SCAN's bands with spin–orbit coupling", "program": "The DFT code and BoltzTraP2 26.3.1", "known_error": "In our tests on 18 doped crystals with gaps under 1 eV in r²SCAN, it missed 76 measured coefficients by 24 μV/K in the median, and nine in ten by under 100."}, "notes": ["BoltzTraP2 interpolated the bands from 134 k-points that symmetry leaves distinct, and misses further points near the edges by about 2 meV.", "The undoped values hang on the gap, and the coefficient above all on the assumption that electrons and holes have the same relaxation time.", "Each mass is that of one parabolic band with as many holes and the same conductivity or Seebeck coefficient. Those are of the holes alone, and count the undoped crystal's own among them.", "The values without an axis are for grains of all orientations side by side.", "While one sign of carrier conducts, the coefficient depends on how the relaxation time changes with energy, and not on its length. The second set of values has scattering in proportion to the density of states, which in doped crystals missed measurements by more, nearly always falling short, and sometimes had the wrong sign.", "Doping only moves the Fermi level in the static crystal's bands, which is crude at 10²¹ per cm³. Phonon drag and polarons are left out, and whether the crystal can be so doped or so heated isn't calculated."], "caution": "Some of these results are doubtful; see the notes after them.", "values": {"net_doping_per_cm3": [1e+18, 1e+19, 1e+20, 1e+21], "seebeck_coefficient_microvolt_per_K": {"300 K": [-39, 417, 304, 133], "600 K": [-102, -74, 206, 190], "900 K": [-102, -97, -29, 194]}, "seebeck_coefficient_with_scattering_by_density_of_states_microvolt_per_K": {"300 K": [-314, -205, 170, 71], "600 K": [-163, -174, -227, 35], "900 K": [-121, -124, -151, -172]}, "seebeck_coefficient_by_axis_microvolt_per_K": {"a": {"300 K": [-52, 413, 305, 139], "600 K": [-113, -87, 199, 196], "900 K": [-112, -108, -42, 197]}, "c": {"300 K": [-18, 423, 303, 124], "600 K": [-80, -51, 217, 182], "900 K": [-80, -74, -3, 190]}}, "conductivity_over_relaxation_time_1e18_per_ohm_m_s": {"300 K": [0.097, 0.18, 1.5, 13], "600 K": [1.5, 1.4, 1.5, 9.3], "900 K": [4.3, 4.2, 3.5, 7.3]}, "conductivity_over_relaxation_time_by_axis_1e18_per_ohm_m_s": {"a": {"300 K": [0.089, 0.16, 1.4, 11], "600 K": [1.5, 1.4, 1.4, 8.6], "900 K": [4.4, 4.3, 3.4, 6.9]}, "c": {"300 K": [0.11, 0.21, 1.9, 16], "600 K": [1.6, 1.5, 1.7, 11], "900 K": [4.2, 4.1, 3.5, 8.1]}}, "undoped_seebeck_coefficient_microvolt_per_K": {"300 K": -143, "600 K": -104, "900 K": -102}, "undoped_seebeck_coefficient_with_scattering_by_density_of_states_microvolt_per_K": {"300 K": -294, "600 K": -162, "900 K": -120}, "undoped_seebeck_coefficient_by_axis_microvolt_per_K": {"a": {"300 K": -154, "600 K": -116, "900 K": -113}, "c": {"300 K": -126, "600 K": -83, "900 K": -81}}, "undoped_conductivity_over_relaxation_time_1e18_per_ohm_m_s": {"300 K": 0.11, "600 K": 1.5, "900 K": 4.4}, "undoped_conductivity_over_relaxation_time_by_axis_1e18_per_ohm_m_s": {"a": {"300 K": 0.1, "600 K": 1.5, "900 K": 4.4}, "c": {"300 K": 0.13, "600 K": 1.6, "900 K": 4.2}}, "undoped_carriers_of_each_sign_per_cm3": {"300 K": 1.4e+18, "600 K": 2.3e+19, "900 K": 7.4e+19}, "fermi_level_below_the_valence_band_top_eV": {"300 K": [-0.12, -0.07, -0.01, 0.06], "600 K": [-0.19, -0.17, -0.11, 0.02], "900 K": [-0.25, -0.25, -0.2, -0.04]}, "conductivity_mass_in_electron_masses": {"300 K": [1.8, 1.8, 1.8, 2.2], "600 K": [2.7, 2.7, 2.7, 3.0], "900 K": [3.8, 3.8, 3.8, 4.1]}, "seebeck_mass_in_electron_masses": {"300 K": [4.8, 4.8, 4.9, 5.1], "600 K": [4.7, 4.7, 4.7, 4.5], "900 K": [4.2, 4.2, 4.2, 4.1]}, "highest_power_factor_over_relaxation_time_1e10_W_per_m_K2_s": {"300 K": 23, "600 K": 34, "900 K": 28}, "doping_at_that_power_factor_per_cm3": {"300 K": 7e+20, "600 K": 1e+21, "900 K": 1e+21}, "seebeck_coefficient_at_that_power_factor_microvolt_per_K": {"300 K": 159, "600 K": 190, "900 K": 194}, "gap_of_these_bands_eV": 0.17}, "structure": {"cell": {"a": 6.474, "c": 6.636}, "sites": [["Pd", "2c", 0, 0.5, 0], ["Pd", "2e", 0, 0, 0.25], ["Pd", "4j", 0.4681, 0.2573, 0], ["S", "8k", 0.193, 0.3079, 0.2287]], "relaxed_in": "r²SCAN", "starting_structure": "a measured one from the Crystallography Open Database"}, "ground_state": {"method": "r²SCAN", "program": "dft", "energy_above_hull_meV_per_atom": 0, "magnetic_order": "none"}, "notes_on_the_results": {"notes": ["The undoped crystal's own electrons and holes change the coefficient by 10 μV/K or more up to 10¹⁹ per cm³ at 300 K, up to 10²⁰ at 600 K and up to 10²¹ at 900 K, and the second set's often at heavier doping and lower temperature too. Those values, of which some even have their sign reversed, hang on the gap, and on giving electrons and holes the same relaxation time. r²SCAN usually makes a gap too narrow. HSE06 gives these bands a gap of 0.87 eV.", "The bands have a gap of 0.17 eV, against a gap of 0.17 eV without spin–orbit coupling.", "Within 0.3 eV of their top, the valence bands have maxima at Z (one valley, shared by 2 bands), at a point near k = (0.05, 0.42, 0) (4 valleys, 0.02 eV lower), at Γ (one valley, 0.06 eV lower), at X (2 valleys, 0.06 eV lower) and further off at other points. Here k is in the reciprocal axes of the conventional cell. Valleys with a barrier of under 15 meV between them count as one.", "The highest power factor is sought among the dopings of 10¹⁷ to 10²¹ per cm³ that give the coefficient the carriers' own sign, and leave the Fermi level within 0.5 eV of the gap. At 600 and 900 K it is still rising at one of those limits.", "The remaining notes are on the crystal's structure and ground state.", "In r²SCAN, a gap as narrow as this crystal's is often half the real one, or less."]}, "run_times": {"this_property": ["r²SCAN+SOC single point with band energies, 3 runs (16 atoms, 96 k-points): from 20 s (bands at 26 k-points) to 42 s (bands at 91 k-points) on 16 vCPUs (AMD EPYC), summing to 90 s.", "BoltzTraP2, band interpolation and Boltzmann transport (16 atoms, 18 bands, 134 irreducible k-points): 5 s on 4 vCPUs (AMD EPYC).", "BoltzTraP2, band interpolation and search for valleys (16 atoms, 18 bands, 134 irreducible k-points): 3 s on 4 vCPUs (AMD EPYC).", "Together these used 25 vCPU-minutes."]}}